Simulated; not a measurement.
{"formula": "La2MgAu4Zn3", "space_group": "P-4m2", "property": "optical response and colour of a metal", "method": {"name": "r²SCAN", "program": "dft", "known_error": "In our tests on 21 metals, its reflectance near 633 nm missed the measured one by 4 percentage points in the median, but by 19 to 28 in copper, TiN and AuAl₂, and in an earlier test by 38 in VN."}, "notes": ["The spectrum is that of independent particles, without local fields or spin–orbit coupling. The free electrons' damping isn't calculated, but taken as 0.1 eV. The transitions between bands are smeared by 0.1 eV, and their lifetimes, which would smooth peaks and dips, are left out.", "A reflectance is a flat surface's at normal incidence, and the colour is that of its mirror reflection in daylight. They and ε are means over polarisations. The film is free-standing and has that mean ε, and the sunlight is AM1.5G. The sphere is far smaller than the wavelength, and a value for a range is a mean over photon energy.", "r²SCAN puts the filled d bands of Au too high, so any transitions from them begin too low, in a true metal by some tenths of an eV. r²SCAN misplaces the f levels of La, so the transitions from or to them are unreliable.", "The lowest plasmon is taken as the first energy at which ε₁ rises through zero with an ε₂ under 2, or under 5 if that zero is sharp. The strongest peak of energy loss can lie far higher. Over 8 eV ε₁ often grazes zero, so the plasmon can be many eV wide, and another zero could have counted. Its energy hasn't been tested against measurement."], "structure": {"cell": {"a": 4.359, "c": 11.167}, "sites": [["La", "2g", 0, 0.5, 0.2629], ["Mg", "1a", 0, 0, 0], ["Au", "1c", 0.5, 0.5, 0.5], ["Au", "1d", 0, 0, 0.5], ["Au", "2g", 0, 0.5, 0.8569], ["Zn", "1b", 0.5, 0.5, 0], ["Zn", "2g", 0, 0.5, 0.6272]], "relaxed_in": "r²SCAN", "starting_structure": "a calculated one from the Alexandria database"}, "values": {"unscreened_plasma_energy_of_free_electrons_eV": 4.8, "least_unscreened_plasma_energy_over_polarisations_eV": 3.95, "polarisation_of_plasmon_and_onset": "across c", "lowest_plasmon_eV": 10.57, "interband_onset_eV": null, "reflectance_percent": {"450 nm": 48, "550 nm": 63, "633 nm": 66, "650 nm": 66}, "permittivity_at_633_nm": {"ε1": -9.7, "ε2": 12}, "interband_ε2": {"0.5 eV": 113, "0.75 eV": 53, "1 eV": 28, "1.25 eV": 21, "1.5 eV": 16, "2 eV": 12, "3 eV": 8.1, "5 eV": 7.6}, "plasmonic_quality_−ε1/ε2_at_633_nm": 0.79, "colour_CIELAB": {"L*": 83, "a*": 0, "b*": 13, "C*": 13}, "sunlight_absorbed_by_an_opaque_piece_percent": 31, "daylight_through_a_10_nm_film_percent": 39, "width_of_hyperbolic_range_eV": 0.0, "absorption_of_a_small_sphere_in_water_um2_per_um3": {"400 to 700 nm": 28, "700 to 1350 nm": 4.3}, "mean_interband_ε2_from_800_to_2500_nm": 39}, "ground_state": {"method": "r²SCAN", "program": "dft", "energy_above_hull_meV_per_atom": 39, "magnetic_order": "none"}, "notes_on_the_results": {"notes": ["The free electrons' plasma energy is 4.80 eV (5.2 across c and 4.0 along c). The plasmon is given for light polarised across c, where the crystal conducts best. That polarisation's ε₁ first rises through zero at 3.98 eV, but with an ε₂ of 5.1 that is too damped to count as a plasmon. The lowest zero that is sharp, or has little loss, is the plasmon at 10.57 eV.", "Up to 8 eV, the mean ε₂ of the transitions between bands has a local peak of 7.7 at 5.0 eV. For light polarised across c, the ε₂ of the transitions between bands is already over 1 at 0.3 eV, the lowest energy that is looked at, so no onset is given. A clear window, in which it stays under 1 just above the plasmon, is looked for only where the plasmon lies under 5 eV.", "At 633 nm, depending on the polarisation, it reflects 66% across c and 64% along c, a contrast of 2 points.", "Between 0.5 and 5 eV, a small sphere of it in water absorbs with its most prominent peak at 3.52 eV, where its cross-section for each volume is 65 μm² per μm³ and ε is −2.5 + 4.9i for the polarisation that absorbs most. The sphere's plasmon needs ε₁ near −3.5 and a small ε₂.", "From 3.57 eV to 3.97 eV, ε₁ is negative for one polarisation and positive for another, and that is the widest of several such stretches. But to count as hyperbolic it has to be larger in size than ε₂ in both, and no such range is 0.05 eV wide. Within that stretch it comes nearest at 3.81 eV, where ε is −0.87 + 4.9i across c and 1.0 + 5.9i along c."]}, "run_times": {"this_property": ["r²SCAN single point with independent-particle optics (10 atoms, 294 k-points, 147-point k-mesh for the optics, 162 bands, k·p interpolation between the k-points): 79 s on 4 vCPUs (AMD EPYC)."]}}